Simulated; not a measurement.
{"formula": "Na2FeS2", "space_group": "Ibam", "property": "band gap", "method": {"name": "HSE06, without phonons or spin–orbit coupling", "program": "dft", "known_error": "In our tests on 44 magnetic insulators of 3d metals, HSE06 missed the measured gap, mostly an edge of absorption, by 0.7 eV on average, and was usually too wide."}, "notes": ["Whether the gap is direct is judged in the zone of the magnetic cell, which is twice as large as the crystal's primitive cell and folds its bands.", "HSE06 can open a false gap in a magnetic chalcogenide, pnictide or intermetallic compound of V, Cr, Fe, Co or Ni that is really a metal, or make a real gap far too wide: in one of our tests three times the measured one.", "The remaining notes are on the crystal's structure and ground state.", "r²SCAN can choose the wrong magnetic order, or give one to a crystal that really has none.", "r²SCAN puts the magnetic metals Cr, Fe and Co too low in energy beside many of their compounds, so this crystal's energy above the hull may be too high."], "structure": {"cell": {"a": 6.395, "b": 11.425, "c": 5.563}, "sites": [["Na", "8j", 0.1552, 0.3543, 0], ["Fe", "4a", 0, 0, 0.25], ["S", "8j", 0.2146, 0.1116, 0]], "relaxed_in": "r²SCAN", "starting_structure": "a calculated one from the Open Quantum Materials Database"}, "values": {"band_gap_eV": 2.27, "gap_type": "indirect", "least_direct_gap_eV": 2.31}, "ground_state": {"method": "r²SCAN", "program": "dft", "energy_above_hull_meV_per_atom": 3, "band_gap_eV": 1.28, "magnetic_order": "antiferromagnetic"}, "run_times": {"this_property": ["HSE06 single point with band energies (20 atoms, 25 k-points, bands at 9 k-points, spin-polarised): 54 s on 16 vCPUs (Intel Xeon)."]}}